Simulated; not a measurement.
{"formula": "Na3LaPu2Te6", "space_group": "C2/m", "property": "electric field gradients and quadrupole couplings", "method": {"name": "r²SCAN+rVV10", "program": "dft", "known_error": "In our tests on 74 crystals, none a known magnet or with a U, 83 quadrupole couplings lay typically 10% from the measured ones, but small ones can be far off, and in four salts with nearly degenerate d orbitals Fe's Mössbauer splittings were mostly 1.6 to 3 times too large."}, "notes": ["The gradients are for atoms at rest. Vzz is the tensor's principal value of largest size. A coupling is the size of eQVzz/h, for the isotope's tabulated quadrupole moment Q (Stone, IAEA, INDC(NDS)-0833, 2021). A site's number counts its element's sites in the structure's order.", "Spin–orbit coupling is left out, which can move the gradients at and beside Pu and Te. In our tests it moved some heavy elements' by next to nothing, and Bi's in Bi₂Se₃ by over half.", "The gradients are those of the magnetic state, whose order, uneven filling of the orbitals or slight distortion can give a site a gradient or an asymmetry that the structure's symmetry forbids. Where it makes a site's atoms differ, the largest is given. An NQR line leaves out the hyperfine field of that order, which would split it.", "The remaining notes are on the crystal's structure and ground state.", "A partly filled 5f shell has several states in r²SCAN, and a calculation can end in one that is up to 0.1 eV per atom above the lowest, with another gap and another ranking of the magnetic orders.", "r²SCAN+rVV10 can choose the wrong magnetic order, or give one to a crystal that really has none."], "caution": "The crystal's structure or ground state is in some doubt; see the notes after the results.", "structure": {"cell": {"a": 7.915, "b": 13.608, "c": 7.808, "beta": 109.57}, "sites": [["Na", "2a", 0, 0, 0], ["Na", "4g", 0, 0.3349, 0], ["La", "2d", 0, 0.5, 0.5], ["Pu", "4h", 0, 0.1669, 0.5], ["Te", "4i", 0.2409, 0, 0.7415], ["Te", "8j", 0.2496, 0.3302, 0.7416]], "relaxed_in": "r²SCAN+rVV10", "starting_structure": "a calculated one from the Alexandria database"}, "values": {"sites": {"Na1": {"Vzz_1e21_V_per_m2": -0.173, "asymmetry": 0.03, "Vzz_axis": "towards a neighbouring Te", "isotope": "23Na", "quadrupole_coupling_size_MHz": 0.435, "highest_NQR_line_MHz": 0.218}, "Na2": {"Vzz_1e21_V_per_m2": 0.048, "asymmetry": 0.79, "Vzz_axis": "towards a neighbouring Te", "isotope": "23Na", "quadrupole_coupling_size_MHz": 0.12, "highest_NQR_line_MHz": 0.066}, "La": {"Vzz_1e21_V_per_m2": 2.14, "asymmetry": 0.02, "isotope": "139La", "quadrupole_coupling_size_MHz": 10.6, "highest_NQR_line_MHz": 2.28}, "Pu": {"Vzz_1e21_V_per_m2": null}, "Te1": {"Vzz_1e21_V_per_m2": -2.8, "asymmetry": 0.02}, "Te2": {"Vzz_1e21_V_per_m2": 2.1, "asymmetry": 0.55}}}, "ground_state": {"method": "r²SCAN+rVV10", "program": "dft", "energy_above_hull_meV_per_atom": 0, "magnetic_order": "ferromagnetic", "kind_of_order_is_decided_in_this_method": false}, "notes_on_the_results": {"notes": ["In 10²¹ V/m², Vzz comes out as +6.68 (asymmetry 0.37) at Pu. That isn't given as a value, since the f shell may be partly filled, and this calculation can't be relied on for which of its orbitals are filled.", "The remaining notes are on the crystal's structure and ground state.", "The ground state's moments on plutonium are the spins alone, without the orbital moments that spin–orbit coupling brings. The real moments on plutonium, and their order, may be quite different, or they may vanish.", "The magnetic order is undecided, since the lowest states are too close to rank with confidence.", "The gap depends on the order: in r²SCAN+rVV10 and on the same k-points, another state, with opposed spins and no net moment, has a gap that is 0.08 eV wider.", "In r²SCAN+rVV10, a gap as narrow as this crystal's is often half the real one, or less."]}, "run_times": {"this_property": ["r²SCAN+rVV10 single point with electric field gradients (12 atoms, 96 k-points, spin-polarised): 3.2 min on 16 vCPUs (Intel Xeon)."]}}